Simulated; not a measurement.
{"step": "Ti(NH2)Cp2* → TiCp2(NH)* + H*", "abbreviations": {"Cp": "cyclopentadienyl, C5H5"}, "face": "TiN(100)", "about": "Part of a network of reactions for the thermal atomic layer deposition of TiN on itself. The slab was cut from the crystal at rev-vdW-DF2's lattice (a = 4.230 Å), and is 6.4 Å thick, with its lowest 50% of atoms held and N and Ti outermost. In rev-vdW-DF2 it had the lowest surface energy of 6 endings with the film's own formula, of 6 low-index faces that aren't polar, each in its smallest cell. In rev-vdW-DF2's tests of this slab with Cl, CO and an adatom, a finer k-mesh than the energies' moved an energy of adsorption by up to 0.03 eV (1.4%), a wider cell (where the site was the same) by 0.010 eV (0.5%), and more held layers by 0.12 eV (6.2%), where the percentages are of those energies' mean size. Its low work function can bring the program's warning of density in the vacuum, but 7.5 Å more vacuum moved the energies of NH₃, NH₂ and Br by under 0.001 eV (0.1% of their binding). Vibrations are taken on a rigid slab, so by the reduced mass the stretch of a bond to one of its N, other than H's, can be a quarter or more too low.", "method": "Plane-wave PAW DFT in our DFT code. rev-vdW-DF2 made the structures and vibrations, from starts that learned potentials proposed, and r²SCAN+rVV10, optB88-vdW and RPBE are single points on those structures. optB88-vdW is close kin to rev-vdW-DF2, so their agreement shows little, and RPBE has no dispersion, so it binds large fragments too weakly. A star marks what is adsorbed. Each fragment is alone in its cell on a clean face, where a film that grows is crowded and rough. Energies are electronic, with no zero-point energy unless they say so. The slab is Ti60N60, with its lowest 60 atoms held, in a cell of 1.34 nm² by 25 Å, with a dipole correction. Its k-mesh is 2×2 shifted for structures and 2×2 shifted for energies, which are extrapolated from a Gaussian smearing of 0.2 eV. Each energy had a search for lower electronic states. rev-vdW-DF2's also tested for a magnet, and the other methods have spin only where it found one. Wavenumbers are with the slab held still, so by the reduced mass the stretch of a bond to one of its atoms is too low, by up to about half where that atom is much the lighter. Reactants and products are each at their lowest found, and apart, from runs that aren't among those timed here. Atoms count as bonded within 1.22 times the sum of their covalent radii plus 0.1 Å, and hollows of different stacking aren't told apart.", "search": "The learned potential PET-MAD began 18 scans and 40 guesses with the bonds half made, and refined the lowest, which it also tried at 24 other places. Another learned potential climbed from 32 copies of the lowest tops. A second search began from a low pose of Ti(NH2)Cp2* that DFT had relaxed. DFT tried 5 of the lowest paths, and a lower one may exist. Moves between sites and conformers are taken to be faster than the step. One calculator jumped between all these structures, which is the likely cause of any warning on its trajectory's energy.", "known_errors": ["Against 15 barriers of small molecules on Ru, Rh, Ir and NiAl, derived from measurements (three are those of functionals that match molecular beams, one of them RPBE), the mean absolute error was 0.41 eV (46% of the mean size) in rev-vdW-DF2, 0.50 (55%) in r²SCAN+rVV10, 0.35 (39%) in optB88-vdW and 0.16 (18%) in RPBE. On average rev-vdW-DF2 put the 7 from the gas 0.56 eV (77%) too low, the 5 splittings on the surface 0.29 eV (31%) too low and the 3 recombinations 0.28 eV (22%) too high. In rev-vdW-DF2, 29 differences between them of over 0.2 eV (0.87 on average) were 58% off, and 86% had the right sign. So rev-vdW-DF2 missed our pass mark (0.2 eV and 25%, with differences under 50% off and 85% right in sign). RPBE met it. Trends between faces are barely tested. No measured case had a halogen, a precursor or a large ligand, or was on Mo or a silicide.", "In all 26 whole reactions that were checked against tabulated enthalpies (of metal halides, carbonyls and RuO₄), all four methods put the way from the gaseous precursor to the film too far uphill, by a mean 1.6 to 1.9 eV a molecule (47% to 57% of the mean size). Their spread doesn't show this error, and how it's shared among the steps is unknown.", "A random 162 steps were searched again on PET-MAD alone, about three times as hard and from another seed. In rev-vdW-DF2 its top was over 0.1 eV lower (about 14% of a typical barrier) in 24, and that much higher in 11. Only 10 of the lower ones were converged saddles that lead to the products, and those were at most 0.5 eV lower.", "As a test of the program alone, VASP made r²SCAN+rVV10 single points on the same structures for 1099 steps of smaller fragments without spin. Its barriers differed from our DFT code's by a mean 0.004 eV (0.6% of their mean size), and by at most 0.03."], "outcome": "The top is a saddle that was converged on DFT's forces, with a negative curvature along its mode. DFT relaxations from its two sides gave the structures before and after it. Those could stop at 0.05 eV/Å, so either may be a shelf and no true minimum.", "top_above_the_reactants_eV": {"rev-vdW-DF2": 0.95, "r²SCAN+rVV10": 1.09, "optB88-vdW": 1.03, "RPBE": 1.07, "range": "0.14 eV, 14% of their mean size (0.14 eV without RPBE)"}, "reaction_energy_eV": {"rev-vdW-DF2": 0.4, "r²SCAN+rVV10": 0.34, "optB88-vdW": 0.32, "RPBE": 0.36, "range": "0.08 eV, 23% of their mean size (0.08 eV without RPBE)", "signs": "agree"}, "rates": {"about": "By transition-state theory, at kT/h over the highest in free energy of the top and the two sides, with no tunnelling, diffusion or count of equivalent paths. Where two fragments meet, a constant is per site, and is to be multiplied by both coverages. The adsorbate's atoms vibrate harmonically on a rigid slab, with imaginary modes and those under 50 cm⁻¹ raised to that, which understates the entropy of what is loosely bound.", "°C": [200, 300, 400], "forward": {"rev-vdW-DF2_zero_point_change_to_the_top_eV": -0.14, "rev-vdW-DF2_prefactor_over_the_top_at_300_°C_per_s": "4.9e+12", "log10_rate_constant_per_s": {"rev-vdW-DF2": [4.0, 5.6, 6.7], "r²SCAN+rVV10": [2.6, 4.4, 5.7], "optB88-vdW": [3.2, 4.9, 6.1], "RPBE": [2.8, 4.6, 5.8], "range": [1.4, 1.2, 1.0], "range_without_RPBE": [1.4, 1.2, 1.0]}}, "backward": {"rev-vdW-DF2_zero_point_change_to_the_top_eV": 0.01, "rev-vdW-DF2_prefactor_over_the_top_at_300_°C_per_s": "4.6e+12", "log10_rate_constant_per_s": {"rev-vdW-DF2": [6.6, 7.7, 8.4], "r²SCAN+rVV10": [4.5, 6.0, 7.0], "optB88-vdW": [4.9, 6.2, 7.2], "RPBE": [4.9, 6.3, 7.2], "range": [2.1, 1.7, 1.4], "range_without_RPBE": [2.1, 1.7, 1.4]}}}, "in_rev-vdW-DF2": {"apart": {"Ti(NH2)Cp2*": "Ti to 1 N and 4 Ti; C to 1 Ti; N to 1 Ti", "TiCp2(NH)*": "Ti to 1 N and 4 Ti; C to 1 Ti; N to 1 Ti", "H*": "H to 1 Ti"}, "along_the_path": {"before": {"eV_against_the_top_on_the_structures_mesh": -0.95, "parting_N22–H24_Å": 1.03, "bonded": "Ti to 1 N and 4 Ti; C to 1 Ti; N to 1 Ti"}, "top": {"eV_against_the_top_on_the_structures_mesh": 0.0, "parting_N22–H24_Å": 1.38, "bonded": "Ti to 1 N and 4 Ti; C to 1 Ti; N to 1 Ti; H to 1 N and 1 Ti"}, "after": {"eV_against_the_top_on_the_structures_mesh": -0.27, "parting_N22–H24_Å": 2.02, "bonded": "Ti to 1 N and 4 Ti; C to 1 Ti; N to 1 Ti; H to 1 N"}}, "at_the_top": {"bonds_to_the_slab_Å": {"Ti1–N(s)": [2.02], "Ti1–Ti(s)": [2.86, 2.92, 3.23, 3.26], "C6–Ti(s)": [2.44], "N22–Ti(s)": [2.13], "H24–N(s)": [1.27], "H24–Ti(s)": [2.07]}, "own_bonds_Å": {"C2–C4": 1.4, "Ti1–C6": 2.45, "C4–C6": 1.47, "Ti1–H7": 1.98, "C6–C8": 1.47, "C2–C10": 1.43, "C8–C10": 1.39, "Ti1–C12": 2.37, "Ti1–C14": 2.4, "C12–C14": 1.41, "Ti1–C16": 2.41, "C14–C16": 1.42, "Ti1–C18": 2.4, "C16–C18": 1.41, "Ti1–C20": 2.37, "C12–C20": 1.43, "C18–C20": 1.44, "Ti1–N22": 1.9}, "bader_charge_e": -0.24, "bader_charges_e": {"Ti1": 1.6, "C2": -0.09, "C4": -0.13, "C6": -0.35, "C8": -0.11, "C10": -0.08, "C12": -0.12, "C14": -0.13, "C16": -0.14, "C18": -0.18, "C20": -0.22, "N22": -1.31}, "work_function_eV": {"clean": 3.18, "with_it": 3.13}, "d_band_centre_of_the_bonded_atoms_when_clean_eV": 0.79, "largest_move_of_a_slab_atom_Å": 0.18, "wavenumbers_cm-1": "1412i 54 67 88 89 120 121 152 171 181 220 229 253 294 301 322 367 462 569 571 596 600 607 654 690 693 719 770 777 788 799 808 824 825 826 859 873 881 914 918 979 995 1025 1039 1044 1051 1071 1109 1122 1124 1160 1232 1262 1336 1358 1368 1393 1407 1409 1420 1447 2610 3047 3085 3095 3104 3116 3118 3127 3135 3147 3401", "structure_Å": "Ti1 0.00 0.00 2.06; C2 1.38 4.50 2.63; H3 1.22 5.57 2.74; C4 0.39 3.54 2.46; H5 -0.69 3.71 2.54; C6 1.01 2.21 2.37; H7 0.64 1.50 3.18; C8 2.44 2.47 2.54; H9 3.19 1.69 2.68; C10 2.65 3.84 2.67; H11 3.61 4.32 2.82; C12 -0.58 -1.70 3.61; H13 0.03 -2.59 3.67; C14 -0.42 -0.51 4.37; H15 0.35 -0.33 5.11; C16 -1.43 0.41 3.96; H17 -1.56 1.42 4.34; C18 -2.21 -0.20 2.95; H19 -3.09 0.22 2.48; C20 -1.69 -1.52 2.73; H21 -2.18 -2.32 2.16; N22 1.75 -0.75 1.99; H23 2.32 -1.31 2.63; H24 2.40 0.10 1.13; Ti(s) 0.78 1.80 -0.02; Ti(s) 1.51 -1.34 -0.04; Ti(s) -2.15 1.01 -0.13; Ti(s) -1.43 -1.97 -0.11; N(s) -0.28 -0.11 0.06; N(s) 2.65 0.64 0.01"}}, "notes": ["Whatever has over nine atoms other than H is in a wider cell than the rest. Each energy is taken against its own cell's clean slab."], "run_times": ["a search for a fragment's poses with the learned potential PET-MAD (144 atoms): 1,125 s on 16 vCPUs (AMD EPYC).", "a search for a step's saddles with the learned potential PET-MAD, 2 runs (144 atoms): 664 to 870 s each on 16 vCPUs (AMD EPYC, Intel Xeon).", "rev-vdW-DF2 search for a saddle and its ends in our DFT code, with the learned potential PET-MAD choosing the steps, 2 runs (144 atoms): 1,739 to 2,903 s each on 16 vCPUs (Intel Xeon).", "rev-vdW-DF2 relaxation of a slab in our DFT code (120 atoms): 53 s on 16 vCPUs (AMD EPYC).", "rev-vdW-DF2 single point on a slab in our DFT code, with a search for lower electronic states, 3 runs (120 to 144 atoms): 85 to 949 s each on 16 vCPUs (AMD EPYC, Intel Xeon).", "r²SCAN+rVV10 single point on a slab in our DFT code, with a search for lower electronic states, 2 runs (120 to 144 atoms): 297 to 725 s each on 16 vCPUs (Intel Xeon).", "optB88-vdW single point on a slab in our DFT code, with a search for lower electronic states, 2 runs (120 to 144 atoms): 63 to 136 s each on 16 vCPUs (AMD EPYC, Intel Xeon).", "RPBE single point on a slab in our DFT code, with a search for lower electronic states, 2 runs (120 to 144 atoms): 45 to 57 s each on 16 vCPUs (Intel Xeon).", "searches for saddles and their ends with a learned potential, and not DFT (144 atoms): 22 s on one shared H100.", "rev-vdW-DF2 force constants of an adsorbate by finite differences in our DFT code, 4 runs (144 atoms): 830 to 1,618 s each on 16 vCPUs (AMD EPYC, Intel Xeon)."]}